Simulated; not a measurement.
{"formula": "CaScCu2", "space_group": "P4/mmm", "property": "plasma frequency and Fermi velocity", "method": {"name": "r²SCAN", "program": "The DFT code and BoltzTraP2 26.3.1", "known_error": "In our tests on 28 metals, its plasma frequencies missed the measured ones by 13% in the median and were mostly too high, most of all in the magnets Fe and FeSn, at 1.7 and 2.6 times the measured."}, "notes": ["BoltzTraP2 interpolated the bands from 600 irreducible k-points. The sums over the Fermi surface are at 300 K, without spin–orbit coupling. The plasma frequency is Drude's, unscreened. All electrons are taken to have one mean free path λ, which isn't calculated. Correlations that make electrons heavier are left out."], "values": {"plasma_frequency_eV": 5.08, "rms_fermi_velocity_1e5_m_per_s": 4.99, "resistivity_times_mean_free_path_1e-16_ohm_m2": 9.92, "lowest_plasma_frequency_eV": 4.41, "highest_plasma_frequency_eV": 5.39, "resistivity_times_mean_free_path_along_best_axis_1e-16_ohm_m2": 9.19, "resistivity_times_mean_free_path_along_worst_axis_1e-16_ohm_m2": 11.8}, "structure": {"cell": {"a": 3.368, "c": 6.848}, "sites": [["Ca", "1a", 0, 0, 0], ["Sc", "1b", 0, 0, 0.5], ["Cu", "2h", 0.5, 0.5, 0.3013]], "relaxed_in": "r²SCAN", "starting_structure": "a calculated one from the Alexandria database"}, "ground_state": {"method": "r²SCAN", "program": "dft", "energy_above_hull_meV_per_atom": 50, "magnetic_order": "none"}, "notes_on_the_results": {"notes": ["The plasma frequency is 5.39 eV in the ab plane and 4.41 along c, with a root mean square of 5.08. On their own k-mesh, these sums have 0.77 states per eV and atom at the Fermi level.", "The resistivity times λ is 9.19 × 10⁻¹⁶ Ω m² in the ab plane and 11.8 along c, with a harmonic mean of 9.92."]}, "run_times": {"this_property": ["r²SCAN single point with band energies, 5 runs (4 atoms, 512 k-points): from 8 s (bands at 105 k-points) to 15 s (bands at 600 k-points) on 4 vCPUs (AMD EPYC), summing to 61 s.", "BoltzTraP2, band interpolation and Boltzmann transport, 3 runs (4 atoms, 4 bands): from 7 s (252 irreducible k-points) to 10 s (600 irreducible k-points) on 4 vCPUs (Intel Xeon), summing to 26 s.", "Together these used 5.8 vCPU-minutes."]}}